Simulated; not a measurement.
{"material": "amorphous Hf₅₀Zr₃₁Si₁₉ oxide", "nominal_atomic_percent": {"Hf": 16.67, "O": 66.67, "Si": 6.33, "Zr": 10.33}, "how_its_cells_were_made": "The learned potential PET-MAD-S 1.6 cooled 6 melts of about 100 atoms (starting temperature 4000 to 4400 K) at 88 to 97 K/ps, with its pressure corrected to DFT's, to 45% of their starting temperature, and then to 300 K in a few ps. VASP, in r²SCAN+rVV10 without spin, then relaxed each glass's atoms and volume at 0 K. Springs kept the hot anions from pairing. So fast a quench leaves more disorder than a real glass has, and the composition may really crystallise or unmix.", "cell": "Number 3 of 6. One cell's values scatter about the glass's.", "atoms_in_the_cell": {"Hf": 17, "O": 68, "Si": 6, "Zr": 11}, "structure": {"method": "A learned potential's quench, last relaxed in r²SCAN+rVV10 by our DFT code.", "cubic_cell_side_angstrom": 10.714, "positions_angstrom": {"Hf": [[0.3, 1.43, 6.23], [7.71, 3.58, 0.74], [2.68, 9.16, 7.57], [3.47, 1.69, 3.05], [5.75, 0.3, 1.18], [5.31, 4.73, 3.31], [8.15, 0.48, 7.36], [1.89, 2.95, 9.35], [0.39, 1.58, 1.23], [5.74, 7.99, 6.38], [7.88, 7.28, 8.37], [8.41, 6.06, 3.4], [2.68, 10.13, 0.08], [3.1, 3.41, 6.17], [3.92, 4.74, 0.38], [0.63, 5.97, 7.83], [0.15, 5.37, 0.62]], "O": [[9.68, 8.86, 10.71], [2.9, 8.24, 0.79], [7.17, 7.48, 2.58], [6.07, 1.17, 7.49], [4.47, 8.25, 8.18], [5.55, 9.21, 2.17], [5.59, 0.87, 3.27], [4.86, 6.04, 1.89], [8.9, 0.21, 9.24], [9.51, 2.05, 7.39], [7.16, 1.79, 1.54], [9.04, 4.53, 4.77], [3.71, 0.7, 1.31], [9.17, 5.78, 7.91], [1.52, 2.21, 2.74], [4.81, 9.45, 10.57], [7.98, 7.71, 6.15], [9.48, 7.76, 3.77], [7.25, 9.85, 0.33], [2.19, 5.68, 1.25], [4.23, 6.79, 6.04], [1.26, 2.9, 5.24], [1.14, 10.29, 1.59], [6.11, 9.08, 4.66], [7.46, 3.81, 6.9], [9.48, 0.27, 1.2], [2.56, 4.98, 9.41], [2.19, 7.28, 8.03], [2.35, 8.47, 5.59], [4.59, 6.37, 10.07], [7.23, 7.24, 10.23], [0.46, 9.62, 4.15], [8.06, 9.99, 3.08], [9.87, 5.27, 2.3], [5.92, 4.11, 10.61], [2.21, 5.14, 6.76], [4.56, 9.89, 6.54], [0.54, 7.51, 1.68], [5.63, 1.07, 10.0], [9.48, 2.68, 2.16], [0.82, 3.48, 0.41], [7.44, 0.68, 5.38], [0.34, 6.84, 6.02], [6.86, 3.06, 4.32], [1.69, 10.65, 6.23], [1.26, 9.3, 9.34], [1.15, 5.18, 3.96], [4.5, 3.96, 7.6], [7.65, 2.75, 9.46], [0.27, 6.77, 9.82], [9.88, 8.25, 8.11], [1.99, 2.22, 7.5], [2.72, 7.41, 3.28], [6.21, 6.48, 7.72], [0.28, 4.05, 8.45], [1.42, 1.18, 10.28], [3.04, 10.58, 3.94], [9.8, 1.76, 4.54], [4.31, 3.39, 2.19], [9.16, 4.59, 10.44], [3.32, 10.63, 8.83], [9.7, 10.35, 6.4], [4.08, 2.03, 5.06], [3.76, 4.7, 4.61], [6.74, 5.53, 4.77], [7.04, 9.31, 7.87], [3.77, 2.91, 10.06], [7.22, 4.79, 2.26]], "Si": [[8.73, 10.25, 10.65], [10.69, 8.36, 9.51], [7.51, 4.17, 5.35], [2.17, 7.23, 1.8], [1.95, 9.83, 4.8], [6.79, 8.95, 3.19]], "Zr": [[8.03, 1.45, 3.47], [2.35, 6.39, 4.98], [5.65, 7.63, 0.65], [0.03, 3.62, 3.73], [5.61, 2.81, 8.99], [10.31, 9.18, 2.33], [8.97, 3.82, 8.38], [9.78, 8.38, 5.73], [3.95, 6.1, 8.11], [5.32, 10.2, 8.71], [5.44, 0.52, 5.31]]}}, "density": {"method": "The volume that VASP's r²SCAN+rVV10 gave after the learned potential's quench.", "known_error": "It was 4% from the measured density (root mean square) in 45 oxide glasses and dense films.", "g_per_cm3": 7.15}, "thermal_conductivity": {"method": "Calculated by the harmonic theory of Allen and Feldman, in r²SCAN+rVV10 without spin, by our plane-wave PAW DFT code. That relaxed the cell's atoms again at its volume, to 0.003 eV/Å, and found its force constants by perturbation theory, at 500 eV and Γ. They were interpolated to 4×4×4 wavevectors, with the long-ranged forces of the Born charges. A mode's diffusivity sums its couplings to the others by the heat flux, and we gave that sum's delta function a Gaussian's standard deviation of 1.2 meV, which is four spacings of the lower half of the modes. The modes have Bose–Einstein statistics, and the structure is frozen at every temperature. Anharmonicity, the long free paths of sound waves, any electrons' heat and a film's interfaces are left out.", "known_error": "It usually reads low, and it failed its check on films. For about 55 bulk oxide glasses at room temperature, it gave a median 0.8 of the measured value, and 0.65 to 1.1 for eight in ten. About a quarter of those were measured as diffusivities, which we multiplied by our own heat capacities. For 19 oxide and nitride films the median was 0.8 too, but that range was 0.5 to 1.6, and it predicted the changes between one laboratory's films no better than assuming none. In–Zn and In–Ga–Zn oxides read 0.45 to 0.75, and no oxide of Hf or Zr could be checked. Other temperatures are nearly unchecked, and the cold values can be much lower still, as Si₃N₄'s was at 100 K.", "at_300_k_w_per_m_k": 0.839, "along_x_y_and_z_at_300_k_w_per_m_k": [0.821, 0.868, 0.828], "by_temperature_w_per_m_k": {"100 K": 0.399, "150 K": 0.565, "200 K": 0.688, "250 K": 0.776, "300 K": 0.839, "400 K": 0.918, "500 K": 0.962, "600 K": 0.988}}, "dielectric_response": {"method": "Perturbation theory in r²SCAN+rVV10 by our DFT code, on a shifted 2×2×2 mesh, with the ions' part from the harmonic modes at Γ. One soft mode can dominate that part in a cell.", "known_error": "These weren't themselves checked against measurements. In 356 oxide cells both constants were a median 2% above those of a method in VASP, whose static constant erred by about 25% against measured oxides. That one was 1.6 to 1.8 times too high for five of nine films with much La or Zr, and only 0.4 to 0.6 of the four highest measured constants, those of Nb₂O₅, SrTa₂O₆, LaLuO₃ and a bismuth borate.", "electronic_dielectric_constant": 4.23, "static_dielectric_constant": 17.7, "mean_born_charges_e": {"Hf": 5.04, "O": -2.4, "Si": 3.51, "Zr": 5.12}}, "run_times": ["r²SCAN+rVV10 relaxation, perturbation theory with a field and Allen–Feldman sums in our DFT code (102 atoms): 735 s on 16 vCPUs (AMD EPYC)."]}